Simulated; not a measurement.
{"formula": "LuAuGe", "space_group": "P6_3mc", "property": "Seebeck coefficient against doping and temperature", "of": {"carriers": "electrons"}, "method": {"name": "Boltzmann equation at a constant relaxation time, on HSE06's bands with spin–orbit coupling, as our own script fitted them to its levels and r²SCAN's", "program": "The DFT code and BoltzTraP2 26.3.1", "known_error": "In our tests on five undoped semimetals at 300 K, it had the wrong sign in two, and missed the measured coefficients by 8 to 79 μV/K, while it gave another, Fe₂VAl, a false gap of about 1 eV. In later tests with the DFT code on ScAs and WSi₂, whose bands overlap by over 1 eV, it had the right signs, and missed their small coefficients by up to 7 μV/K. Our only test on a doped crystal whose bands overlap by over 0.1 eV in r²SCAN was Cu₃SbSe₄, which is really a semiconductor, and there it missed measured coefficients by up to 370 μV/K."}, "notes": ["BoltzTraP2 interpolated the bands from 725 k-points that symmetry leaves distinct, and misses further points near the edges by about 3 meV.", "Each mass is that of one parabolic band with as many electrons and the same conductivity or Seebeck coefficient. Those are of the electrons alone, and count the undoped crystal's own among them.", "The values without an axis are for grains of all orientations side by side.", "While one sign of carrier conducts, the coefficient depends on how the relaxation time changes with energy, and not on its length. The second set of values has scattering in proportion to the density of states, which in doped crystals missed measurements by more, nearly always falling short, and sometimes had the wrong sign. Among undoped semimetals it had the measured sign in CoSi, NbP, NbAs, TaAs and ScAs, but on r²SCAN's bands not in Fe₂VAl.", "Doping only moves the Fermi level in the static crystal's bands, which is crude at 10²¹ per cm³. Phonon drag and polarons are left out, and whether the crystal can be so doped or so heated isn't calculated."], "caution": "Some of these results are doubtful; see the notes after them.", "structure": {"cell": {"a": 4.394, "c": 7.151}, "sites": [["Lu", "2a", 0, 0, 0], ["Au", "2b", "1/3", "2/3", 0.2015], ["Ge", "2b", "1/3", "2/3", 0.7957]], "relaxed_in": "r²SCAN", "starting_structure": "a measured one from the Crystallography Open Database"}, "values": {"seebeck_coefficient_microvolt_per_K": null}, "ground_state": {"method": "r²SCAN", "program": "dft", "energy_above_hull_meV_per_atom": 0, "magnetic_order": "none"}, "notes_on_the_results": {"notes": ["The fit to HSE06's levels misses by more than our check allows. So the figures are only a guide, and aren't counted as this crystal's values.", "The bands are r²SCAN's, corrected by a fit to HSE06's own levels at 62 k-points. Near the edges the fit misses a point that is left out of it by about 31 meV, on average.", "The bands have an overlap of 0.60 eV, against an overlap of 0.45 eV in r²SCAN with spin–orbit coupling. A narrow gap or an overlap can change much with the method, and these results with it. HSE06 was made self-consistent on a thin k-mesh, which can widen a narrow gap by about 0.05 eV.", "Within 0.3 eV of their bottom, the conduction bands have minima at M (3 valleys) and at a point near k = (0, 0, 0.27) (2 valleys, 0.09 eV higher). Here k is in the reciprocal axes of the conventional cell. Near the valence band's top the fit misses one of HSE06's own levels by 28 meV. Valleys with a barrier of under 15 meV between them count as one.", "If the real crystal has a gap, even HSE06 may leave it too narrow or closed, since the structure was relaxed without one, which can move the bonds that set it.", "The undoped crystal's own electrons and holes change the coefficient by 10 μV/K or more up to 10²¹ per cm³ at 300 K, up to 10²¹ at 600 K and up to 10²¹ at 900 K, and the second set's often at heavier doping and lower temperature too. Those values hang on the overlap, and on giving electrons and holes the same relaxation time.", "The undoped values hang on the overlap, and the coefficient above all on the assumption that electrons and holes have the same relaxation time. At 300, 600 and 900 K the two sets disagree even in its sign, so the bands alone don't settle it.", "The highest power factor is sought among the dopings of 10¹⁷ to 10²¹ per cm³ that give the coefficient the carriers' own sign, and leave the Fermi level within 0.5 eV of the overlap. At 300, 600 and 900 K it is still rising at one of those limits. At 300, 600 and 900 K its coefficient is under 100 μV/K in size, so the carriers' own conduction of heat would leave a poor thermoelectric."]}, "run_times": {"this_property": ["r²SCAN+SOC single point with band energies, 13 runs (6 atoms, 600 k-points): from 15 s (bands at 8 k-points) to 32 s (bands at 82 k-points) on 16 vCPUs (AMD EPYC), summing to 5.1 min.", "Gaussian-process model of a hybrid's correction to the bands, 5 runs: 5 to 7 s each on 4 vCPUs (AMD EPYC), summing to 27 s.", "HSE06+SOC single point with band energies, 4 runs (6 atoms, 48 k-points, light settings): from 2.2 min to 2.5 min (both of those: bands at 12 k-points) on 16 vCPUs (AMD EPYC), summing to 9.7 min.", "BoltzTraP2, band interpolation and Boltzmann transport (6 atoms, 20 bands, 725 irreducible k-points): 79 s on 4 vCPUs (AMD EPYC).", "BoltzTraP2, band interpolation and search for valleys (6 atoms, 20 bands, 725 irreducible k-points): 59 s on 4 vCPUs (AMD EPYC).", "Together these used 4.1 vCPU-hours."]}}